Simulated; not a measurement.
{"formula": "YAl3N4", "space_group": "Cm", "property": "a dopant's or impurity's charge states, levels and formation energy", "of": {"defect": "Ag on Y's site"}, "series": ["Guests on Y's site in YAl3N4 (Cm)", "Ag on Y's site in different crystals"], "results": {"r²SCAN": {"method": {"name": "r²SCAN supercell at one k-point, searched from several starting structures in PBEsol, corrected for its size, and set against HSE06's band edges, with the energies of the states that are stable or nearly so from a larger supercell of 144 atoms", "program": "VASP 6.6.1 for the supercells and the alignment of the band edges, and our DFT code for the host's permittivities, gap in HSE06 and competing phases, with our own scripts for the search, the relaxations and the size correction", "known_error": "As it's run here, against 33 measured levels of 4d and 5d metals on a site (21 in Si or Ge), this method was 0.18 eV off on average, or 14% of the gap (35% at worst), and mostly too high, where guessing mid-gap is 26% off. Any that it didn't find in the gap (5) count as at its edge. That passed our mark. The tests of the method as it's run here weren't blind: the calculation, and our rules for which values count, were refined after results on those cases had been seen, though nothing was fitted to them. Formation energies were checked only for 8 interstitial 3d metals in Si, and were 0.43 eV (16%) from measured ones on average, and mostly too low.", "formation_energies": "They are VASP's, all shifted by under 0.01 eV, which is our DFT code's difference from it on single points at a charge of −1, each with its own elements. That is because VASP's PAW files here are lighter."}, "values": {"host_band_gap_in_HSE06_eV": 3.71, "stable_charges": [2, 0, -1, -2], "further_charges_may_be_stable": true, "transition_levels": [{"charges": "+2/0", "above_valence_band_eV": 0.89, "below_conduction_band_eV": 2.82}, {"charges": "0/-1", "above_valence_band_eV": 1.65, "below_conduction_band_eV": 2.06}, {"charges": "-1/-2", "above_valence_band_eV": 2.35, "below_conduction_band_eV": 1.36}], "formation_energy_with_fermi_level_at_valence_band_top_eV": {"+2": 1.52, "+1": 2.44, "0": 3.29, "-1": 4.94, "-2": 7.29}, "formation_energy_with_fermi_level_in_mid_gap_eV": 3.09, "growth_for_these_energies": {"favours_the_defect": "most", "chemical_potentials_from_elements_at_0_K_eV": {"Ag": 0.0, "Y": -2.89}, "in_equilibrium_with": ["the phases into which the crystal would decompose, in its place", "elemental Ag", "N₂ gas at 1000 K and 1 bar", "solid YN from the Materials Project"]}, "unpaired_electrons": {"+2": 0, "0": 2, "-1": 1, "-2": 0}, "capture_of_a_carrier": {"charge_before": 0, "captures": "electron", "zero_phonon_line_eV": 2.06, "relaxation_energy_eV": 0.46, "mean_phonon_energy_meV": 71, "huang_rhys_factor": 6.5, "classical_barrier_to_nonradiative_capture_eV": 1.38, "emission_peak_if_radiative_eV": 1.6, "emission_width_at_300_K_eV": 0.46}}, "bader_charges": {"method": "Bader's partition of r²SCAN's density in our DFT code, on VASP's structures and spins, in units of e. They are usually much smaller than formal charges.", "by_the_cell's_charge": {"+2": {"guest": 0.26, "atom_that_it_replaces": 1.93, "nearest_neighbours": [{"element": "N", "count": 4, "mean_charge": -1.56, "in_the_perfect_crystal": -2.27}]}, "0": {"guest": 0.6, "atom_that_it_replaces": 1.93, "nearest_neighbours": [{"element": "N", "count": 4, "mean_charge": -1.99, "in_the_perfect_crystal": -2.27}]}, "−1": {"guest": 0.47, "atom_that_it_replaces": 1.93, "nearest_neighbours": [{"element": "N", "count": 4, "mean_charge": -2.12, "in_the_perfect_crystal": -2.27}]}, "−2": {"guest": 0.29, "atom_that_it_replaces": 1.93, "nearest_neighbours": [{"element": "N", "count": 4, "mean_charge": -2.22, "in_the_perfect_crystal": -2.27}]}}}, "second_code": {"method": "Our DFT code repeated the stable states in r²SCAN as single points on VASP's structures and spins, with its own PAW files and its own energies of the elements. It then searched each for a lower electronic state, with the spin free and the atoms held. The structures, the band edges, any change in a larger supercell and any hydrogen-like estimate are taken from the first calculation, so those aren't checked.", "levels_above_valence_band": {"(+2/0)": {"VASP_eV": 0.89, "dft_eV": 0.92, "difference_as_percent_of_the_gap": 0.9}, "(0/−1)": {"VASP_eV": 1.65, "dft_eV": 1.64, "difference_as_percent_of_the_gap": -0.2}, "(−1/−2)": {"VASP_eV": 2.35, "dft_eV": 2.33, "difference_as_percent_of_the_gap": -0.4}}, "formation_energy_from_the_elements_in_mid_gap": {"VASP_eV": 5.98, "dft_eV": 5.98, "difference_as_percent": -0.1}, "search_by_charge": {"+2": "It found no state more than 0.05 eV lower.", "0": "It found no state more than 0.05 eV lower.", "−1": "It found no state more than 0.05 eV lower.", "−2": "It found no state more than 0.05 eV lower."}}, "g0w0": {"method": "Our DFT code ran G₀W₀ from r²SCAN, without spin–orbit coupling, on the host's own cell, with a k-mesh of 4×3×4, and on the defect's closed shells, with the supercell's 72 sites and one k-point. A closed shell's quasiparticle gives the level with the atoms held, and our own code corrects that for the cell's size, taking its charge as a point. VASP's energy of the relaxation that follows is added where an electron leaves, and subtracted where one arrives. A level that takes several electrons at once is the mean of its steps. These levels weren't converged in the cell's size or checked against measurements, and a d or f level can depend strongly on the functional from which G₀W₀ starts.", "host's_gap_eV": 4.09, "levels": {"(−1/−2)": {"r²SCAN's_level_as_percent_of_HSE06's_gap": 63, "G₀W₀'s_level_above_its_valence_band_eV": 2.27, "as_percent_of_its_gap": 55, "steps": [{"from_charge": -2, "to_charge": -1, "G₀W₀'s_level_with_the_atoms_held_eV": 1.82, "r²SCAN's_relaxation_energy_eV": 0.47, "change_in_a_larger_supercell_eV": -0.03}]}}}}, "HSE06": {"method": {"name": "HSE06 supercell at one k-point, with the atoms relaxed from where r²SCAN left them after a search in PBEsol, and corrected for its size, with r²SCAN's changes of energy in a larger supercell of 144 atoms", "program": "Our DFT code, after the semilocal runs in VASP 6.6.1, with our own scripts for the search, the relaxations and the size correction", "known_error": "As it's run here, against 33 measured levels of 4d and 5d metals on a site (21 in Si or Ge), this method was 0.12 eV off on average, or 10% of the gap (32% at worst), and mostly too high, where guessing mid-gap is 26% off. Any that it didn't find in the gap (6) count as at its edge. That passed our mark. The tests of the method as it's run here weren't blind: the calculation, and our rules for which values count, were refined after results on those cases had been seen, though nothing was fitted to them."}, "values": {"host_band_gap_eV": 3.73, "stable_charges": [2, 0, -1, -2], "further_charges_may_be_stable": true, "transition_levels": [{"charges": "+2/0", "above_valence_band_eV": 1.03, "below_conduction_band_eV": 2.7}, {"charges": "0/-1", "above_valence_band_eV": 1.41, "below_conduction_band_eV": 2.32}, {"charges": "-1/-2", "above_valence_band_eV": 2.11, "below_conduction_band_eV": 1.62}], "capture_of_a_carrier": {"charge_before": -2, "captures": "hole", "zero_phonon_line_eV": 2.11, "relaxation_energy_eV": 0.56, "mean_phonon_energy_meV": 73, "huang_rhys_factor": 7.6, "classical_barrier_to_nonradiative_capture_eV": 1.08, "emission_peak_if_radiative_eV": 1.55, "emission_width_at_300_K_eV": 0.51}}}, "DD-RSH-CAM": {"method": {"name": "DD-RSH-CAM supercell at one k-point, with the atoms relaxed from where r²SCAN left them after a search in PBEsol, and from its own state with a further hole, and corrected for its size, with r²SCAN's changes of energy in a larger supercell of 144 atoms", "program": "Our DFT code, after the semilocal runs in VASP 6.6.1, with our own scripts for the search, the relaxations and the size correction", "known_error": "As it's run here, against 31 measured levels of 4d and 5d metals on a site (21 in Si or Ge), this method was 0.17 eV off on average, or 13% of the gap (32% at worst), and mostly too high, where guessing mid-gap is 25% off. Any that it didn't find in the gap (6) count as at its edge. That passed our mark. It gave no value for 2 more. The tests of the method as it's run here weren't blind: the calculation, and our rules for which values count, were refined after results on those cases had been seen, though nothing was fitted to them."}, "values": {"host_band_gap_eV": 4.26, "stable_charges": [2, 0, -1, -2], "further_charges_may_be_stable": true, "transition_levels": [{"charges": "+2/0", "above_valence_band_eV": 1.43, "below_conduction_band_eV": 2.83}, {"charges": "0/-1", "above_valence_band_eV": 1.9, "below_conduction_band_eV": 2.36}, {"charges": "-1/-2", "above_valence_band_eV": 2.52, "below_conduction_band_eV": 1.73}], "capture_of_a_carrier": {"charge_before": 0, "captures": "electron", "zero_phonon_line_eV": 2.36, "relaxation_energy_eV": 0.57, "mean_phonon_energy_meV": 67, "huang_rhys_factor": 8.5, "classical_barrier_to_nonradiative_capture_eV": 1.41, "emission_peak_if_radiative_eV": 1.79, "emission_width_at_300_K_eV": 0.5}}}}, "agreement": "The functionals r²SCAN, HSE06 and DD-RSH-CAM agree that this defect can turn positive (a donor level) or negative (an acceptor level), and that it is stable at a charge of +2, 0, −1 and −2. A level counts here however deep it is, and needn't dope the crystal. Further charges may be stable in each. Of the levels that can be compared, (+2/0) differs most: r²SCAN, HSE06 and DD-RSH-CAM put it 24%, 28% and 34% of the way up their gaps, and differ by 10% of the gap. These results aren't independent: the hybrids start from r²SCAN's structures and spins, from each other's, or from their own with a further hole, and try no other charge, and r²SCAN takes HSE06's band edges.", "formation_energy_from_the_elements_in_mid_gap": {"about": "The guest comes from its element at 0 K, and any atom that it replaces returns to its own, so no compound limits their chemical potentials. The Fermi level is in the middle of HSE06's gap, and each method has its own lowest charge there. The elements have r²SCAN's structures and magnetic orders in each method, but for weak moments and moves worth under 0.05 eV, and any change that r²SCAN found in a larger supercell is added in each, unless the notes on HSE06 say otherwise. Unless it's noted otherwise, the r²SCAN and rev-vdW-DF2 values are VASP's, shifted by our DFT code's difference from it on single points in r²SCAN. The HSE06 value comes from the same code and supercells as its levels, with no dispersion forces. The rev-vdW-DF2 value comes from single points in VASP on r²SCAN's structures and spins, at each charge within 0.5 eV of the lowest in r²SCAN. HSE06's and rev-vdW-DF2's formation energies haven't been checked against measurements. HSE06's value rests on elemental Y, and a hybrid is poorly suited to a metal with partly filled d bands.", "r²SCAN": {"program": "VASP, shifted towards our DFT code", "charge": -1, "energy_eV": 5.98}, "HSE06": {"program": "our DFT code", "charge": -1, "energy_eV": 6.14, "by_charge_with_fermi_level_at_valence_band_top_eV": {"+2": 4.54, "0": 6.59, "−1": 8.01, "−2": 10.12}}, "rev-vdW-DF2": {"program": "VASP, shifted towards our DFT code", "charge": -1, "energy_eV": 5.62}, "agreement": {"on_the_sign": "they agree", "spread_eV": 0.52, "spread_as_percent_of_the_mean_size": 9}}, "explaining_quantities": {"about": "These are for the first supercell, and the charges that came out stable, except those whose energy is only an estimate. Each functional relaxes from the last one's structure, and stops once it's predicted to gain under 8 meV more (16 in r²SCAN, after its first step), so distances may be a few hundredths of an Å off its own minimum, or still the last one's. One k-point can split bonds that should be equal, by as much as 6% for a soft centre in a narrow gap, and so a splitting of that size doesn't show a real distortion. A guest's move off its site may be false too. Orbitals are Kohn–Sham ones at the supercell's one k-point, which misses the band edges, and count from that functional's own valence-band top with no correction for the cell's charge, so they aren't transition levels. The nearest atoms needn't all be bonded.", "host_band_edges_on_r²SCAN's_structure_with_the_mean_potentials_aligned": {"r²SCAN": {"valence_band_top_eV": 0.0, "conduction_band_bottom_eV": 2.99}, "HSE06": {"valence_band_top_eV": -0.67, "conduction_band_bottom_eV": 3.04}}, "host_static_permittivity_in_r²SCAN_principal_values": [9.7, 9.8, 11.6], "r²SCAN": {"moments_and_shares": "within VASP's atomic spheres", "nearest_atoms_of_the_replaced_atom_Å": {"N": [2.13, 2.13, 2.2, 2.21]}, "by_charge": {"+2": {"nearest_atoms_Å": {"N": [2.06, 2.07, 2.34, 2.36]}, "guest_off_its_site_Å": 0.68, "largest_move_of_a_host_atom_Å": 1.0, "the_cell's_moment_μB": 0, "highest_filled_orbital": {"eV": 0.05, "percent_on_the_guest": 19}, "lowest_empty_orbital": {"eV": 0.95, "percent_on_the_guest": 12}}, "0": {"nearest_atoms_Å": {"N": [2.11, 2.11, 2.16, 2.2]}, "guest_off_its_site_Å": 0.09, "largest_move_of_a_host_atom_Å": 0.15, "the_cell's_moment_μB": 2, "moment_on_the_guest_μB": 0.39, "highest_filled_orbital": {"eV": 0.37, "percent_on_the_guest": 24}, "lowest_empty_orbital": {"eV": 0.93, "percent_on_the_guest": 33}}, "-1": {"no_atom_moved_in_this_functional": true, "nearest_atoms_Å": {"N": [2.12, 2.13, 2.2, 2.25]}, "guest_off_its_site_Å": 0.14, "largest_move_of_a_host_atom_Å": 0.14, "the_cell's_moment_μB": 1, "moment_on_the_guest_μB": 0.22, "highest_filled_orbital": {"eV": 0.82, "percent_on_the_guest": 35}, "lowest_empty_orbital": {"eV": 1.27, "percent_on_the_guest": 32}}, "-2": {"no_atom_moved_in_this_functional": true, "nearest_atoms_Å": {"N": [2.22, 2.22, 2.23, 2.25]}, "guest_off_its_site_Å": 0.16, "largest_move_of_a_host_atom_Å": 0.16, "the_cell's_moment_μB": 0, "highest_filled_orbital": {"eV": 1.19, "percent_on_the_guest": 35}, "lowest_empty_orbital": {"eV": 3.84, "percent_on_the_guest": 1}}}}, "HSE06": {"moments_and_shares": "Hirshfeld's and Voronoi's, in our DFT code", "nearest_atoms_of_the_replaced_atom_Å": {"N": [2.12, 2.12, 2.19, 2.21]}, "by_charge": {"+2": {"nearest_atoms_Å": {"N": [2.05, 2.06, 2.36, 2.38]}, "guest_off_its_site_Å": 0.71, "largest_move_of_a_host_atom_Å": 1.04, "the_cell's_moment_μB": 0, "highest_filled_orbital": {"eV": 0.08, "percent_on_the_guest": 12}, "lowest_empty_orbital": {"eV": 2.21, "percent_on_the_guest": 10}}, "0": {"nearest_atoms_Å": {"N": [2.1, 2.11, 2.13, 2.22]}, "guest_off_its_site_Å": 0.11, "largest_move_of_a_host_atom_Å": 0.15, "the_cell's_moment_μB": 2, "moment_on_the_guest_μB": 0.43, "highest_filled_orbital": {"eV": 0.42, "percent_on_the_guest": 16}, "lowest_empty_orbital": {"eV": 1.82, "percent_on_the_guest": 22}}, "-1": {"nearest_atoms_Å": {"N": [2.12, 2.12, 2.21, 2.26]}, "guest_off_its_site_Å": 0.12, "largest_move_of_a_host_atom_Å": 0.14, "the_cell's_moment_μB": 1, "moment_on_the_guest_μB": 0.26, "highest_filled_orbital": {"eV": 0.8, "percent_on_the_guest": 22}, "lowest_empty_orbital": {"eV": 2.14, "percent_on_the_guest": 25}}, "-2": {"nearest_atoms_Å": {"N": [2.23, 2.23, 2.24, 2.26]}, "guest_off_its_site_Å": 0.15, "largest_move_of_a_host_atom_Å": 0.17, "the_cell's_moment_μB": 0, "highest_filled_orbital": {"eV": 1.15, "percent_on_the_guest": 24}, "lowest_empty_orbital": {"eV": 4.62, "percent_on_the_guest": 1}}}}, "DD-RSH-CAM": {"moments_and_shares": "Hirshfeld's and Voronoi's, in our DFT code", "nearest_atoms_of_the_replaced_atom_Å": {"N": [2.12, 2.12, 2.19, 2.21]}, "by_charge": {"+2": {"nearest_atoms_Å": {"N": [2.05, 2.06, 2.37, 2.38]}, "guest_off_its_site_Å": 0.71, "largest_move_of_a_host_atom_Å": 1.04, "the_cell's_moment_μB": 0, "highest_filled_orbital": {"eV": 0.13, "percent_on_the_guest": 11}, "lowest_empty_orbital": {"eV": 3.12, "percent_on_the_guest": 10}}, "0": {"nearest_atoms_Å": {"N": [2.12, 2.12, 2.14, 2.28]}, "guest_off_its_site_Å": 0.13, "largest_move_of_a_host_atom_Å": 0.13, "the_cell's_moment_μB": 2, "moment_on_the_guest_μB": 0.34, "highest_filled_orbital": {"eV": 0.49, "percent_on_the_guest": 15}, "lowest_empty_orbital": {"eV": 2.76, "percent_on_the_guest": 17}}, "-1": {"nearest_atoms_Å": {"N": [2.13, 2.13, 2.23, 2.27]}, "guest_off_its_site_Å": 0.12, "largest_move_of_a_host_atom_Å": 0.14, "the_cell's_moment_μB": 1, "moment_on_the_guest_μB": 0.23, "highest_filled_orbital": {"eV": 0.78, "percent_on_the_guest": 18}, "lowest_empty_orbital": {"eV": 2.88, "percent_on_the_guest": 23}}, "-2": {"nearest_atoms_Å": {"N": [2.24, 2.24, 2.25, 2.27]}, "guest_off_its_site_Å": 0.14, "largest_move_of_a_host_atom_Å": 0.17, "the_cell's_moment_μB": 0, "highest_filled_orbital": {"eV": 1.15, "percent_on_the_guest": 21}, "lowest_empty_orbital": {"eV": 5.23, "percent_on_the_guest": 1}}}}}, "structure": {"host": {"relaxed_in": "r²SCAN", "relaxed_by": "our DFT code", "cell": {"a": 11.845, "b": 3.271, "c": 5.736, "beta": 118.34}, "sites": [["Y", "2a", 0, 0, 0], ["Al", "2a", 0.2359, 0, 0.8852], ["Al", "2a", 0.4979, 0, 0.4855], ["Al", "2a", 0.7508, 0, 0.414], ["N", "2a", 0.053, 0, 0.6809], ["N", "2a", 0.3036, 0, 0.2896], ["N", "2a", 0.5731, 0, 0.2669], ["N", "2a", 0.7878, 0, 0.784]], "starting_structure": "an ordered model of a disordered alloy, made by putting other elements into a structure from the Materials Project or the Crystallography Open Database and relaxing it with the learned potential PET-OMat"}, "defect_in_r²SCAN": {"supercell_vectors_Å": [[0.0, -9.812, 0.0], [9.133, 0.0, 5.029], [-8.634, -4.906, 5.067]], "the_16_nearest_atoms_from_the_guest_by_charge_Å": {"+2": [["N", 1.81, 0.0, -0.98], ["N", -1.99, 0.01, -0.55], ["N", 0.39, -0.66, 2.21], ["N", 0.39, 0.67, 2.23], ["Al", -1.18, 0.0, -2.38], ["Al", 1.54, -1.62, -1.96], ["Al", 1.54, 1.62, -1.95], ["Y", 0.21, -2.96, 0.81], ["Y", 0.21, 2.97, 0.81], ["Al", -2.68, -1.64, 0.1], ["Al", -2.68, 1.65, 0.1], ["Al", 3.36, 0.0, 0.09], ["N", -0.2, 1.64, -3.02], ["N", -0.2, -1.64, -3.03], ["N", -1.67, -3.23, -0.37], ["N", -1.67, 3.24, -0.37]], "0": [["N", 0.13, -1.5, 1.49], ["N", 0.12, 1.5, 1.49], ["N", 1.47, 0.0, -1.58], ["N", -1.93, 0.0, -1.05], ["Al", 3.06, 0.0, -0.47], ["Y", 0.01, -3.16, 0.11], ["Y", 0.01, 3.16, 0.11], ["Al", -1.32, 0.0, -2.88], ["Al", 1.85, 1.57, 2.18], ["Al", 1.85, -1.57, 2.19], ["N", 2.87, 0.0, 1.57], ["Al", -2.79, -1.64, -0.46], ["Al", -2.8, 1.65, -0.47], ["Al", 1.34, 1.64, -2.52], ["Al", 1.34, -1.64, -2.52], ["Al", -1.38, -1.58, 2.55]], "-1": [["N", 0.29, -1.5, 1.47], ["N", 0.27, 1.51, 1.47], ["N", -1.92, 0.02, -1.09], ["N", 1.62, 0.0, -1.55], ["Al", -1.24, 0.01, -2.86], ["Y", 0.14, -3.14, 0.09], ["Y", 0.13, 3.15, 0.09], ["Al", -2.68, -1.6, -0.49], ["Al", -2.68, 1.63, -0.49], ["Al", 3.17, 0.01, -0.47], ["Al", -1.23, -1.56, 2.51], ["Al", -1.24, 1.58, 2.52], ["Al", 1.47, 1.61, -2.5], ["Al", 1.47, -1.61, -2.5], ["Al", 1.98, 1.57, 2.17], ["Al", 1.99, -1.56, 2.17]], "-2": [["N", 0.25, -1.6, 1.51], ["N", 0.25, 1.6, 1.52], ["N", -1.98, 0.0, -1.03], ["N", 1.63, -0.01, -1.54], ["Al", -1.26, 0.0, -2.78], ["Al", 3.13, 0.0, -0.42], ["Y", 0.1, 3.15, 0.12], ["Y", 0.1, -3.16, 0.12], ["Al", -2.7, -1.62, -0.43], ["Al", -2.71, 1.62, -0.43], ["Al", -1.23, 1.59, 2.55], ["Al", -1.23, -1.6, 2.55], ["Al", 1.45, 1.61, -2.45], ["Al", 1.45, -1.62, -2.45], ["Al", 1.93, 1.58, 2.2], ["Al", 1.93, -1.58, 2.2]]}}}, "notes": {"on all the methods": ["Charges from +2 to −4 were calculated, in a supercell of 72 atoms whose images lie 9.8 Å apart. There, at one mean-value k-point, away from Γ, VASP relaxed 73 defect structures with PBEsol, and then, with r²SCAN, the best at each charge that the defect held. A relaxation stops, often at its first step in the second functional, once it is predicted to gain under 4 meV more in the first or 8 meV in the second (16 after its first step), and that gain is counted. One that runs out of steps may have up to 50 meV left. The size correction (after Kumagai and Oba) uses a static permittivity of 9.7 to 11.6 by axis. Of the structures in PBEsol, 28 began from random distortions, at charges of +2, +1, 0, −1 and −2. Where PBEsol left other forms near the best there, the lowest few were relaxed in r²SCAN too. Last, four in PBEsol began from the best structure of a nearby charge. That stage found no clearly lower state that is counted.", "Only the nearest neighbours are listed, so longer bonds may be left out.", "Every value leaves out spin–orbit coupling, which in r²SCAN hardly changes the host's gap.", "The host was relaxed with its symmetry kept. On a coarser k-mesh that both codes took, VASP's gap with the supercell's PAW files differs from our DFT code's in HSE06 by −0.021 eV (−0.6%), and in DD-RSH-CAM by −0.032 eV (−0.8%).", "DD-RSH-CAM's share of exact exchange comes from the electronic permittivity in r²SCAN, and wasn't made self-consistent. Fitted to the screening in the random-phase approximation on r²SCAN's bands, its inverse range is 1.39 Å⁻¹.", "The search can still miss a lower structure. In 91 settled defects of a random sample, twelve further random starting structures at each charge that they held lowered the least energy at some Fermi level by over 0.1 eV in 11, in r²SCAN's first supercell. The median of those falls was 0.4 eV (17% of the gap), and the largest 1.9 eV. Counting unstable charges too, 27 of 424 states fell by over 0.1 eV. This record's values include no such further random structures.", "To scale any error here, 0.1 eV is 2.7% of this crystal's gap in HSE06. The tests and other runs of ours that the methods' notes cite mostly used earlier builds of the programs."], "on r²SCAN": ["Aligned by the mean electrostatic potential, HSE06's valence-band top lies 0.67 eV below r²SCAN's, and its conduction-band bottom 0.05 eV above r²SCAN's, whose gap is 2.99 eV with the supercell's settings. Unless it is said below, a deep level stays put while those edges move, so its depth changes by that edge's shift.", "With r²SCAN, VASP also relaxed the states that are stable or nearly so in a larger supercell, of 144 atoms whose images lie 12.4 Å apart, and corrected them likewise. That changed their energies by −0.25 eV at +2, −0.04 eV at +1, −0.09 eV at 0, −0.12 eV at −1, −0.11 eV at −1 with the hole trapped and −0.15 eV at −2. The results include those changes, while the structures and the relaxation that follows a capture are the first cell's. Any other charge takes the change of the nearest one that was repeated without a trapped carrier. Counting from the valence-band top, the first cell alone gave (+2/+1) at 0.71 eV; (+1/0) at 0.91 eV; (0/−1) at 1.68 eV; (−1/−2) at 2.37 eV. A still larger cell might move the formation energy by up to as much again, either way.", "The level (+2/0) takes more than one electron at once, but there the charge +1 lies 0.03 eV higher, so near that a negative U isn't shown.", "At a charge of −2, it has 4 N at 2.22 to 2.25 Å, where Y had 4 N at 2.12 to 2.21 Å. At a charge of −1, with one unpaired electron and 77% of the atoms' spin on one Ag and two N, it has 4 N at 2.12 to 2.25 Å, where Y had 4 N at 2.12 to 2.21 Å. At a charge of 0, with two unpaired electrons and 72% of the atoms' spin on one Ag and three N, it has 4 N at 2.11 to 2.20 Å, where Y had 4 N at 2.12 to 2.21 Å. At a charge of +2, it has 4 N at 2.06 to 2.36 Å, where Y had 4 N at 2.12 to 2.21 Å, and lies 0.7 Å off the site, and 2 N atoms have moved 1.0 Å off their sites, and two N have formed a bond of 1.33 Å.", "These energies put the crystal 276 meV per atom above its competing phases of other formulas, so it is taken as level with them, which narrows the chemical potentials' range or fixes them.", "At a charge of 0 the defect can capture an electron from the conduction-band bottom, which frees 2.06 eV. The atoms then move, by 1.6 amu^½ Å in mass-weighted distance, and give 0.46 eV to phonons, so the emission peaks at 1.60 eV. Of that relaxation, 0.19 eV is the correction for the cell's size, mostly for the ions' polarisation beyond it. The motion and its forces are only those within the cell. By the forces that set off that motion, the phonons' mean energy is 71 meV, and so the Huang–Rhys factor is 6.5. That makes the band 0.43 eV wide at half its height in the cold, and 0.46 eV at 300 K. The two states' parabolas cross 1.4 eV up, which is the classical barrier to capture without light. Any error in HSE06's gap passes into these energies. Stiff modes rule the phonons' mean energy, so the Huang–Rhys factor is a lower bound. This isn't the light of a transition within Ag's own d or f shells, which wasn't calculated. In our tests of an earlier version of this method in GaN, emission peaks were 0.15 to 0.9 eV too low, or 4 to 26% of its gap.", "Where Ag has a partly filled d or f shell, its levels are less sure, since r²SCAN misplaces such a shell.", "N₂ is taken as no richer than at 1000 K and 1 bar, and all else is at 0 K. With the Fermi level less than 0.06 eV below the conduction-band bottom its energy is below zero, so it would form until it had pushed the Fermi level back. No growth is in equilibrium with so unstable a crystal. ", "HSE06 often makes so wide a gap too narrow, by a few tenths of an eV or, in the widest, by over 2 eV, so levels may lie further from one edge or both than is given, and one just inside the true gap may be missed. The edges' error also passes into the formation energies of charged states, and of those with a shallow or localised carrier.", "The chemical potentials rest on energies at 0 K in r²SCAN, by our DFT code, of the elements, the host and any competing phases, each relaxed within its symmetry and searched for lower magnetic states in small cells. Those phases were picked from lists of known and predicted crystals by earlier calculations and learned potentials' estimates, so one may have been missed. Unmeasured cells that seem to be only the host with a little of the guest weren't counted."], "on HSE06": ["Our DFT code then relaxed the perfect cell and seven of the defect's structures in HSE06, on the same lattice. The perfect cell's atoms moved by up to 0.01 Å, which gained 0.02 eV, and the defect's structures were given the same moves beforehand. The valence-band top and the gap of 3.73 eV are HSE06's by our DFT code for the crystal's own cell, whose atoms were relaxed likewise, but on a k-mesh and with its symmetry kept. That widened the gap by 0.02 eV.", "At each structure's end our DFT code searched for a lower electronic state, with the net spin free. The atoms were held in that search, so it can miss a state that is lower only once they have moved. For the states that count it found none more than 0.03 eV lower.", "With r²SCAN, VASP also relaxed the states that are stable or nearly so in a larger supercell, of 144 atoms whose images lie 12.4 Å apart, and corrected them likewise. That changed their energies by −0.25 eV at +2, −0.04 eV at +1, −0.09 eV at 0, −0.12 eV at −1 and −0.15 eV at −2. HSE06 wasn't run in that cell, and its energies at those charges are given the same changes. Any other charge takes the change of the nearest one that was repeated without a trapped carrier. Where its own hole is spread and not trapped, that state takes the change of the one without it.", "As the Fermi level rises through the gap, the defect's charge goes from +2 to 0, then −1, then −2. (+2/0) lies 1.03 eV above the valence-band top and 2.70 eV below the conduction-band bottom. It takes more than one electron at once, but there the charge +1 lies 0.02 eV higher, so near that a negative U isn't shown. (0/−1) lies 1.41 eV above the valence-band top and 2.32 eV below the conduction-band bottom. (−1/−2) lies 2.11 eV above the valence-band top and 1.62 eV below the conduction-band bottom.", "Counting from the valence-band top, the study from r²SCAN's energies, in HSE06's gap of 3.71 eV on r²SCAN's structure, has (+2/0) at 0.89 eV; (0/−1) at 1.65 eV; (−1/−2) at 2.35 eV.", "At a charge of −2, it has 4 N at 2.23 to 2.26 Å, where Y had 4 N at 2.12 to 2.21 Å. At a charge of −1, with one unpaired electron and 76% of the atoms' spin on one Ag and two N, it has 4 N at 2.12 to 2.26 Å, where Y had 4 N at 2.12 to 2.21 Å. At a charge of 0, with two unpaired electrons and 74% of the atoms' spin on three N and one Ag, it has 4 N at 2.10 to 2.22 Å, where Y had 4 N at 2.12 to 2.21 Å. At a charge of +2, it has 4 N at 2.05 to 2.38 Å, where Y had 4 N at 2.12 to 2.21 Å, and lies 0.7 Å off the site, and 2 N atoms have moved 1.0 Å off their sites, and two N have formed a bond of 1.27 Å.", "The defect's own relaxation in HSE06 gained 0.10 eV at +2, 0.03 eV at +1, 0.02 eV at 0, 0.01 eV at −1 and 0.01 eV at −2.", "At a charge of −2 the defect can capture a hole from the valence-band top, which frees 2.11 eV. The atoms then move, by 1.2 amu^½ Å in mass-weighted distance, and give 0.56 eV to phonons, so the emission peaks at 1.55 eV. Of that relaxation, 0.21 eV is the correction for the cell's size, mostly for the ions' polarisation beyond it. The motion and its forces are only those within the cell. By the forces that set off that motion, the phonons' mean energy is 73 meV, and so the Huang–Rhys factor is 7.6. That makes the band 0.48 eV wide at half its height in the cold, and 0.51 eV at 300 K. The two states' parabolas cross 1.1 eV up, which is the classical barrier to capture without light. Any error in HSE06's gap passes into these energies. Stiff modes rule the phonons' mean energy, so the Huang–Rhys factor is a lower bound. This isn't the light of a transition within Ag's own d or f shells, which wasn't calculated. This hybrid's light, as it's calculated here, wasn't checked against measurement.", "Where Ag has a partly filled d or f shell, its levels are less sure, since its starting structures and spins come from semilocal functionals, and a hybrid too can misplace such a shell.", "HSE06 often makes so wide a gap too narrow, by a few tenths of an eV or, in the widest, by over 2 eV, so levels may lie further from one edge or both than is given, and one just inside the true gap may be missed.", "The search can miss holes that are trapped on separate anions, and the hybrid was given a further start for them only where its notes say so, on one choice of atoms. So a state with several holes may lie lower than any here, by some tenths of an eV or more, which would move or add levels on the valence band's side."], "on DD-RSH-CAM": ["Our DFT code then relaxed the perfect cell and eight of the defect's structures in DD-RSH-CAM, on the same lattice. The perfect cell's atoms moved by up to 0.01 Å, which gained 0.03 eV, and the defect's structures were given the same moves beforehand. The valence-band top and the gap of 4.26 eV are DD-RSH-CAM's by our DFT code for the crystal's own cell, whose atoms were relaxed likewise, but on a k-mesh and with its symmetry kept. That widened the gap by 0.04 eV. DD-RSH-CAM's share of exact exchange falls from 100% at short range to 20% at long range, which is the inverse of the crystal's electronic permittivity, and is half way between at 0.3 Å.", "At each structure's end our DFT code searched for a lower electronic state, with the net spin free. The atoms were held in that search, so it can miss a state that is lower only once they have moved. For the states that count it found none more than 0.03 eV lower.", "At a charge of +1 the defect was also relaxed from this hybrid's state at a charge of 0, with a further hole put on another N nearby, which gave no clearly lower state with that hole trapped.", "With r²SCAN, VASP also relaxed the states that are stable or nearly so in a larger supercell, of 144 atoms whose images lie 12.4 Å apart, and corrected them likewise. That changed their energies by −0.25 eV at +2, −0.04 eV at +1, −0.09 eV at 0, −0.12 eV at −1 and −0.15 eV at −2. DD-RSH-CAM wasn't run in that cell, and its energies at those charges are given the same changes. Any other charge takes the change of the nearest one that was repeated without a trapped carrier. Where its own hole is spread and not trapped, that state takes the change of the one without it.", "As the Fermi level rises through the gap, the defect's charge goes from +2 to 0, then −1, then −2. (+2/0) lies 1.43 eV above the valence-band top and 2.83 eV below the conduction-band bottom. It takes more than one electron at once, but there the charge +1 lies 0.07 eV higher, so near that a negative U isn't shown. (0/−1) lies 1.90 eV above the valence-band top and 2.36 eV below the conduction-band bottom. (−1/−2) lies 2.52 eV above the valence-band top and 1.73 eV below the conduction-band bottom.", "Counting from the valence-band top, the study from r²SCAN's energies, in HSE06's gap of 3.7 eV, has (+2/0) at 0.89 eV; (0/−1) at 1.65 eV; (−1/−2) at 2.35 eV. That puts (+2/0) 2.82 eV, (0/−1) 2.06 eV and (−1/−2) 1.36 eV below HSE06's conduction-band bottom.", "At a charge of −2, it has 4 N at 2.24 to 2.27 Å, where Y had 4 N at 2.12 to 2.21 Å. At a charge of −1, with one unpaired electron and 79% of the atoms' spin on two N and one Ag, it has 4 N at 2.13 to 2.27 Å, where Y had 4 N at 2.12 to 2.21 Å. At a charge of 0, with two unpaired electrons and 78% of the atoms' spin on three N and one Ag, it has 4 N at 2.12 to 2.28 Å, where Y had 4 N at 2.12 to 2.21 Å. At a charge of +2, it has 4 N at 2.05 to 2.38 Å, where Y had 4 N at 2.12 to 2.21 Å, and lies 0.7 Å off the site, and 2 N atoms have moved 1.0 Å off their sites, and two N have formed a bond of 1.25 Å.", "The defect's own relaxation in DD-RSH-CAM gained 0.18 eV at +2, 0.05 eV at +1, 0.07 eV at 0, 0.02 eV at −1 and 0.02 eV at −2.", "At a charge of 0 the defect can capture an electron from the conduction-band bottom, which frees 2.36 eV. The atoms then move, by 2.3 amu^½ Å in mass-weighted distance, and give 0.57 eV to phonons, so the emission peaks at 1.79 eV. Of that relaxation, 0.19 eV is the correction for the cell's size, mostly for the ions' polarisation beyond it. The motion and its forces are only those within the cell. By the forces that set off that motion, the phonons' mean energy is 67 meV, and so the Huang–Rhys factor is 8.5. That makes the band 0.46 eV wide at half its height in the cold, and 0.50 eV at 300 K. The two states' parabolas cross 1.4 eV up, which is the classical barrier to capture without light. Any error in DD-RSH-CAM's gap passes into these energies. Stiff modes rule the phonons' mean energy, so the Huang–Rhys factor is a lower bound. This isn't the light of a transition within Ag's own d or f shells, which wasn't calculated. This hybrid's light, as it's calculated here, wasn't checked against measurement.", "Where Ag has a partly filled d or f shell, its levels are less sure, since its starting structures and spins come from semilocal functionals, and a hybrid too can misplace such a shell.", "The search can miss holes that are trapped on separate anions, and the hybrid was given a further start for them only where its notes say so, on one choice of atoms. So a state with several holes may lie lower than any here, by some tenths of an eV or more, which would move or add levels on the valence band's side.", "A further hole began with its spin parallel to the others. "]}, "run_times": ["HSE06 single point, with a search for lower states, in our DFT code, 2 runs (72 atoms): 175 to 383 s each on 8 vCPUs (AMD EPYC, Intel Xeon).", "HSE06 relaxation, with a search for lower states, in our DFT code, 8 runs (72 atoms): 117 to 1,025 s each on 8 vCPUs (AMD EPYC, Intel Xeon).", "HSE06 band edges of the host in our DFT code (8 atoms): 15 s on 16 vCPUs (AMD EPYC).", "HSE06 relaxation of the host's own cell in our DFT code (8 atoms): 34 s on 8 vCPUs (AMD EPYC).", "HSE06 band edges of the host in our DFT code (8 atoms): 35 s on 8 vCPUs (Intel Xeon).", "DD-RSH-CAM single point, with a search for lower states, in our DFT code, 2 runs (72 atoms): 261 to 1,359 s each on 8 vCPUs (AMD EPYC, Intel Xeon).", "DD-RSH-CAM relaxation, with a search for lower states, in our DFT code, 9 runs (72 atoms): 179 to 6,038 s each on 8 vCPUs (AMD EPYC, Intel Xeon).", "DD-RSH-CAM band edges of the host in our DFT code (8 atoms): 25 s on 16 vCPUs (AMD EPYC).", "DD-RSH-CAM relaxation of the host's own cell in our DFT code (8 atoms): 42 s on 8 vCPUs (AMD EPYC).", "DD-RSH-CAM band edges of the host in our DFT code (8 atoms): 39 s on 8 vCPUs (AMD EPYC).", "HSE06 single point of a reference in our DFT code, 2 runs (1 to 2 atoms): 20 to 66 s each on 8 vCPUs (AMD EPYC, Intel Xeon).", "r²SCAN single point, with a search for lower states, in our DFT code, 5 runs (72 atoms): 29 to 387 s each on 8 vCPUs (AMD EPYC, Intel Xeon).", "r²SCAN single point of a reference in our DFT code, 2 runs (1 to 2 atoms): 7 to 10 s each on 8 vCPUs (AMD EPYC, Intel Xeon).", "G₀W₀ of the host in our DFT code (8 atoms): 34 s on 16 vCPUs (Intel Xeon).", "G₀W₀ of a doped supercell in our DFT code (72 atoms): 44 s on 16 vCPUs (Intel Xeon)."]}